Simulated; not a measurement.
{"formula": "Cr2Mn21C6", "space_group": "P1", "property": "relaxed structure and formation energy", "method": {"name": "r²SCAN", "program": "dft", "known_error": "On magnetic metals in our tests, it missed measured formation enthalpies by 0.08 eV per atom and volumes by 2% on average. Its competing phases and elements may have used any of our builds. Put on one zero, their energies agreed within 0.13 meV per atom in nine of ten, but about one magnetic run in fifty ended in another state."}, "notes": ["A learned potential took the relaxation's first steps, and DFT finished it. No distortion of lower symmetry was looked for, except any that an order of spins or orbitals brings, so the crystal may be unstable against one.", "The hull is built from a list of measured and predicted phases of these elements, in the same method. Most of those were relaxed by a learned potential and then loosely by DFT, which in a few left the potential's cell as it was.", "In our tests the cohesive energies of 22 transition metals missed by 0.4 eV per atom on average, and a compound carries its elements' errors in proportion.", "The states at the Fermi level are averaged over about 0.1 eV.", "A label such as Cr1 counts that element's sites, in the structure's order.", "Our list of phases has no other structure of this formula, so none was compared.", "r²SCAN puts the magnetic metals Cr, Fe and Co too low in energy beside many of their compounds, so one that has been made can seem unstable, most of all where that element is among its competing phases. In our tests, the formation energies of CoSb, Co₂P, Zr₂Co, HfCo₂, FeGe, FeSi and Cr₃Si lay about 0.1 to 0.2 eV per atom above measured ones, but those of Pt's alloys with Cr or Fe (CrPt₃, FePt, FePt₃ and Fe₃Pt) lay about as far below.", "A non-collinear magnetic order, of which none was calculated, may be lower.", "r²SCAN can give a metal moments that are too large, or that the real one lacks, and can choose the wrong order.", "r²SCAN's large moments on Mn made several metals' volumes over 5% too large in our tests."], "caution": "Some of these results are doubtful; see the notes after them.", "structure": {"cell": {"a": 7.511, "b": 7.534, "c": 7.598, "alpha": 60.44, "beta": 60.67, "gamma": 60.24}, "sites": [["Cr", "1a", 0, 0, 0], ["Cr", "1a", 0.4974, 0.504, 0.4845], ["Mn", "1a", 0.1019, 0.6344, 0.6253], ["Mn", "1a", 0.2383, 0.2558, 0.5799], ["Mn", "1a", 0.2419, 0.5941, 0.2366], ["Mn", "1a", 0.2419, 0.921, 0.5795], ["Mn", "1a", 0.2503, 0.2541, 0.2338], ["Mn", "1a", 0.2501, 0.5883, 0.8959], ["Mn", "1a", 0.2575, 0.9028, 0.2416], ["Mn", "1a", 0.2661, 0.2484, 0.8972], ["Mn", "1a", 0.3975, 0.8692, 0.8521], ["Mn", "1a", 0.5843, 0.2621, 0.8985], ["Mn", "1a", 0.584, 0.9166, 0.2485], ["Mn", "1a", 0.5887, 0.2605, 0.237], ["Mn", "1a", 0.6267, 0.6344, 0.6215], ["Mn", "1a", 0.6334, 0.1068, 0.6192], ["Mn", "1a", 0.6337, 0.6389, 0.0828], ["Mn", "1a", 0.8658, 0.8661, 0.3952], ["Mn", "1a", 0.8672, 0.3967, 0.8585], ["Mn", "1a", 0.871, 0.8727, 0.8568], ["Mn", "1a", 0.9076, 0.2478, 0.5811], ["Mn", "1a", 0.9076, 0.5938, 0.2325], ["Mn", "1a", 0.9148, 0.2456, 0.2417], ["C", "1a", 0.5228, 0.5326, 0.9629], ["C", "1a", 0.529, 0.9763, 0.5171], ["C", "1a", 0.5338, 0.9736, 0.9559], ["C", "1a", 0.9636, 0.5353, 0.52], ["C", "1a", 0.973, 0.5297, 0.9595], ["C", "1a", 0.9754, 0.9689, 0.5162]], "relaxed_in": "r²SCAN", "before_relaxation": {"source": "a calculated one from the Alexandria database", "space_group": "Fm-3m", "cell": {"a": 10.411}, "sites": [["Cr", "8c", 0.25, 0.25, 0.25], ["Mn", "4a", 0, 0, 0], ["Mn", "32f", 0.381, 0.381, 0.381], ["Mn", "48h", 0, 0.1669, 0.1669], ["C", "24e", 0.2752, 0, 0]]}}, "values": {"formation_energy_eV_per_atom": 0.019, "energy_above_hull_meV_per_atom": 90, "cohesive_energy_eV_per_atom": 4.13, "band_gap_eV": 0.0, "states_at_fermi_level_per_eV_per_atom": 0.45, "unenhanced_sommerfeld_coefficient_mJ_per_K2_per_mol_of_atoms": 1.07, "density_g_per_cm3": 7.19, "volume_Å3_per_atom": 10.59, "magnetic_order": "ferrimagnetic", "kind_of_order_is_decided_in_this_method": false, "net_moment_μB_per_formula_unit": 3.19, "dimensions_of_bonding": 3, "is_polar": true, "nearest_neighbours_Å": {"Mn–C": 2.05, "Mn–Mn": 2.41, "Cr–Mn": 2.44}, "neighbours": {"Cr1 and Cr2": "16 Mn (4 at 2.44 to 2.51 and 12 at 2.84 to 3.02 Å)", "Mn1, Mn9, Mn13, Mn14, Mn17 and Mn18": "3 C at 2.07 to 2.14 Å, 1 Cr at 2.44 to 2.46 Å and 9 Mn at 2.49 to 2.76 Å", "Mn2, Mn3, Mn4, Mn6, Mn7, Mn8, Mn10, Mn11, Mn12, Mn19, Mn20 and Mn21": "2 C at 2.09 to 2.23 Å, 10 Mn at 2.41 to 2.76 Å and 2 Cr at 2.84 to 3.02 Å", "Mn5": "12 Mn at 2.52 to 2.63 Å", "Mn15 and Mn16": "3 C at 2.05 to 2.09 Å, 9 Mn at 2.49 to 2.73 Å and 1 Cr at 2.47 to 2.51 Å", "C1, C2, C3, C4, C5 and C6": "8 Mn at 2.05 to 2.23 Å [CMn₈ square antiprism]"}, "lowest_mixture_of_other_formulas": [{"formula": "Mn4C", "space_group": "Pm-3m", "share_of_atoms": 0.776, "formation_energy_eV_per_atom": -0.076, "structure_is_from": "our own calculations"}, {"formula": "Mn2C", "space_group": "Pnnm", "share_of_atoms": 0.155, "formation_energy_eV_per_atom": -0.077, "structure_is_by_analogy": true}, {"formula": "Cr", "share_of_atoms": 0.069}], "energy_above_that_mixture_meV_per_atom": 90}, "notes_on_the_results": {"notes": ["The crystal's relaxation began in space group Fm-3m with 29 atoms in the primitive cell, and didn't keep that symmetry.", "Through their 2 to 3 C, Mn1 to Mn4 and Mn6 to Mn21 each share edges with 0 to 3 Mn, and corners with 14 to 15 Mn (Mn–C–Mn 70 to 145°). That count leaves out Cr.", "The formation energy is relative to antiferromagnetic bcc Cr, antiferromagnetic δ-Mn (lower in r²SCAN than its usual form) and graphite.", "The magnetic order is undecided, since the lowest states are too close to rank with confidence."]}, "run_times": {"relaxation_and_ground_state": ["The learned potential PET-OMat, first guess at the structure, which DFT may not use (29 atoms): 11 s on 4 vCPUs (AMD EPYC).", "r²SCAN single point (29 atoms, 4×4×4 k-mesh, spin-polarised): 77 s on 4 vCPUs (AMD EPYC).", "r²SCAN single point (29 atoms, 6×6×6 k-mesh, spin-polarised, light settings): 20 min on 32 vCPUs (Intel Xeon).", "r²SCAN single point, 3 runs (29 atoms, spin-polarised, light settings): from 47 s (5×5×5 k-mesh) to 7.3 min (6×6×6 k-mesh) on 16 vCPUs, summing to 9.2 min.", "r²SCAN relaxation, 9 runs (29 atoms, 5×5×5 k-mesh, spin-polarised): from 23 s (9 steps) to 20 min (17 steps) on 16 vCPUs, summing to 50 min.", "r²SCAN single point, 101 runs (spin-polarised): from 8 s (29 atoms, 5×5×5 k-mesh, light settings) to 12 min (29 atoms, 6×6×6 k-mesh, light settings) on 16 vCPUs, summing to 4.0 h.", "r²SCAN single point, with its SCF unconverged (29 atoms, 6×6×6 k-mesh, spin-polarised, light settings): 11 min on 16 vCPUs (Intel Xeon).", "r²SCAN single point with band energies, 2 runs (29 atoms, 7×7×7 k-mesh, spin-polarised): 8.9 min (bands at 211 k-points) and 9.7 min (bands at 210 k-points) on 16 vCPUs (Intel Xeon).", "Together these used 99 vCPU-hours."]}}